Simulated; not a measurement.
{"material": "amorphous SiO₂/largely crystalline HfO₂ with an oxide layer of 75% Ti and 25% W", "family": "dipole layers between amorphous silica and largely crystalline hafnia", "design": {"dopant": "W", "codopant": "Ti", "share": 75}, "added_cations_1e14_per_cm2": {"Ti": 5.44, "W": 1.81}, "method": "Learned potentials made this structure. NEP89 quenched the two films, and PET-MAD relaxed them, and then, with every mass set to 25 u, melted the middle of the stack at 5000 K, held it at 3200 K for 4.5 ps, cooled it to 1400 K in 9 ps and then to 100 K, and relaxed it. r²SCAN at 500 eV (PAW, Γ point, dipole correction) then relaxed it for up to 12 steps, towards 0.12 eV/Å. Atoms tagged 0 stayed where the potentials put them, and those tagged 2 moved as one body. The undoped stacks' and crystalline oxides' values were calculated beforehand in the DFT code, with the same PAW files. A threshold shift is the vacuum step of a blank, which is the same stack with a layer of HfO₂, less this stack's.", "check_against_measurements": "This method missed its check: for six elements, differences between mean shifts were 0.32 V off, where 0.25 was allowed and predicting no change gives 0.44. That supports a large change's direction, and not its size. The other quantities are unchecked. Measured with Ti alone, in other stacks: about +0.25 V for 1 nm of its oxide (Maeng et al., Applied Physics Letters 96, 082905, 2010). No measured shift was compared for W.", "limits": "There is no silicon channel, gate metal or fixed charge, and the layer was put at the interface by hand. The potentials have no explicit long-range electrostatics. PET-MAD's energies favour large dipoles more than r²SCAN's do, so it probably exaggerates differences between layers. The slab's free faces can set its gap. The melt's height is fixed by an assumed volume for each oxide, which the added thickness mostly repeats.", "note": "This is one small glass. Its step scatters from glass to glass by 0.6 to 1.2 V, depending on the layer, so only the mean of many is a prediction. A state's shares are as the DFT code divides it among the atoms, and another division would give other shares.", "zero_of_the_shifts": "The blank only adds HfO₂ to HfO₂, which should shift nothing, yet its vacuum step lies 0.26 ± 0.05 V from that of the stack with no layer, for an unknown cause. So the zero of these shifts is unsure by about that much, and those from the blank were mostly more negative than the measured ones. This layer's mean shift is negative from the blank and positive from the stack with no layer, so the calculation doesn't show which way it moves a threshold.", "threshold_shift_of_all_cells_V": {"mean": -0.244, "standard_error": 0.078, "cells": 125, "mean_from_the_stack_with_no_layer": 0.011}, "r2SCAN": {"vacuum_step_hafnia_less_silica_eV": -1.504, "slab_gap_eV": 3.069, "highest_filled_state_shares": {"Si": 0.0, "O": 0.94, "Hf": 0.05, "Ti": 0.0, "W": 0.0}, "lowest_empty_state_shares": {"Si": 0.0, "O": 0.32, "Hf": 0.01, "Ti": 0.36, "W": 0.31}, "threshold_shift_V": -0.349, "largest_force_left_eV_per_angstrom": 0.092, "dopants": {"Ti": {"effective_coordination_number": 4.39, "oxygen_bond_angstrom": 1.863, "share_of_its_oxygens_on_Si": 0.26, "share_of_its_oxygens_on_Hf": 0.57}, "W": {"effective_coordination_number": 4.45, "oxygen_bond_angstrom": 1.842, "share_of_its_oxygens_on_Si": 0.09, "share_of_its_oxygens_on_Hf": 0.64}}, "Si_O_Si_bridges": 44, "oxygens_on_one_Si": 8, "O_O_bonds": 0}, "structure_from_the_learned_potentials": {"cell_angstrom": [10.5, 10.5, 29.0], "elements": "Si Si Si O O O O O Si O O O O O O O O O Si O Si O O O Si O O O O O Si O Si O O Si Si O Si Si Si O O O Si O O O Si O O Si O Si Si O O O O O O O O Si O O O Si Si O Si Si Hf O O Hf Hf O Hf O O O O O O Hf O Hf O Hf Hf O O Hf Hf O O O O Hf O O Hf O O O O Hf Hf Hf O Hf O O O O O Hf O O O O O Hf O Hf Hf O Hf O O O Hf O Hf O O O O O Hf O O O Ti O O O Ti O O O O O Ti W O O O W O O O Ti Ti O Ti O O O", "tags": "10100011001001011011010010101011010110001111011001101101000110010101100012212221222112122222121212221112112111221111212111212122111122222121112111111111111111111111111111", "positions_angstrom": [[5.443, 9.489, 10.553], [5.356, 6.507, 5.781], [5.55, 1.583, 9.087], [4.18, 5.397, 5.62], [1.628, 4.806, 5.548], [1.114, 8.47, 7.715], [4.944, 2.384, 10.345], [4.851, 3.85, 12.543], [8.049, 5.33, 5.992], [6.78, 2.412, 8.445], [1.027, 1.725, 13.551], [6.089, 2.103, 5.929], [2.906, 4.525, 7.844], [3.192, 1.867, 12.194], [0.042, 10.028, 5.916], [7.544, 3.58, 11.632], [3.792, 6.379, 13.28], [6.75, 5.894, 5.187], [2.725, 5.615, 9.132], [6.397, 9.636, 11.905], [1.043, 8.726, 6.123], [5.534, 8.086, 9.702], [2.514, 9.02, 5.563], [9.442, 9.755, 8.249], [0.278, 1.89, 9.4], [4.476, 9.098, 7.467], [3.808, 9.705, 10.698], [7.927, 3.803, 6.501], [1.88, 10.06, 12.37], [8.487, 1.21, 6.698], [0.14, 4.468, 10.2], [1.051, 1.302, 10.721], [0.017, 8.71, 8.873], [10.097, 3.635, 11.545], [3.513, 2.834, 5.907], [1.741, 1.166, 12.206], [8.791, 2.582, 11.31], [0.571, 7.324, 5.462], [4.574, 1.642, 6.28], [4.758, 7.742, 8.301], [4.689, 2.341, 11.945], [9.196, 1.977, 9.836], [6.05, 0.148, 9.605], [5.812, 1.471, 12.753], [0.358, 5.767, 5.901], [0.884, 3.368, 9.29], [1.005, 9.206, 10.07], [5.62, 6.753, 7.363], [9.351, 6.058, 8.427], [1.205, 5.692, 9.851], [9.199, 4.946, 9.576], [4.083, 9.208, 5.886], [3.457, 5.416, 10.642], [0.532, 5.96, 13.953], [9.804, 0.37, 7.12], [9.614, 7.437, 9.233], [4.896, 7.964, 5.162], [0.142, 5.61, 7.522], [4.504, 1.344, 7.885], [8.364, 1.218, 12.126], [1.224, 7.286, 14.608], [0.369, 1.413, 7.825], [4.37, 0.25, 5.462], [2.812, 6.168, 11.993], [9.456, 5.36, 5.166], [8.738, 5.604, 15.994], [3.315, 7.041, 8.467], [2.29, 9.159, 11.092], [7.07, 0.411, 12.787], [8.207, 6.273, 7.313], [3.06, 4.377, 6.221], [7.349, 2.369, 6.909], [6.349, 7.398, 18.678], [9.874, 5.157, 23.782], [6.377, 7.964, 23.838], [8.0, 10.211, 19.654], [1.127, 9.115, 23.407], [9.876, 10.407, 23.783], [8.125, 3.864, 23.411], [2.845, 9.016, 19.939], [1.126, 7.645, 22.016], [1.124, 5.121, 21.824], [2.874, 5.157, 23.778], [4.63, 8.461, 18.35], [3.559, 4.887, 15.659], [2.876, 1.281, 22.308], [9.768, 8.971, 19.773], [8.128, 9.114, 23.411], [6.373, 2.714, 23.838], [6.375, 1.278, 22.313], [1.125, 3.865, 23.406], [8.123, 2.393, 22.024], [4.069, 10.454, 14.878], [2.876, 6.531, 22.308], [8.236, 4.696, 19.724], [4.634, 10.37, 21.825], [6.353, 0.89, 20.096], [2.877, 7.967, 23.833], [4.631, 5.121, 21.826], [4.626, 3.865, 23.408], [4.098, 0.603, 17.989], [2.955, 1.047, 20.191], [1.061, 10.026, 19.749], [8.126, 7.644, 22.022], [2.911, 7.593, 16.523], [9.949, 3.602, 20.021], [8.125, 5.118, 21.828], [9.662, 7.51, 18.375], [5.295, 4.404, 16.376], [2.8, 2.265, 18.496], [4.628, 7.645, 22.02], [9.873, 1.279, 22.311], [5.594, 6.409, 15.516], [2.868, 3.765, 19.93], [0.356, 5.841, 17.785], [6.243, 6.215, 20.268], [8.125, 10.369, 21.828], [8.036, 9.819, 16.16], [6.375, 5.155, 23.785], [1.132, 0.901, 18.314], [1.406, 5.546, 12.627], [2.763, 6.323, 19.729], [1.124, 10.37, 21.824], [9.931, 2.103, 18.425], [9.879, 7.966, 23.834], [4.697, 10.127, 19.749], [4.629, 9.115, 23.409], [1.123, 2.394, 22.017], [1.074, 4.87, 19.663], [5.218, 5.737, 18.009], [8.613, 0.621, 17.776], [9.992, 6.265, 20.156], [6.377, 6.528, 22.312], [4.626, 2.395, 22.019], [9.875, 6.53, 22.31], [6.376, 10.405, 23.787], [2.877, 10.407, 23.777], [8.821, 3.732, 17.799], [2.874, 2.717, 23.832], [9.829, 8.478, 16.463], [4.832, 4.599, 19.688], [5.411, 2.438, 15.623], [9.876, 2.716, 23.836], [9.766, 0.96, 20.161], [3.821, 6.568, 15.118], [6.889, 4.442, 14.676], [6.172, 10.409, 16.593], [1.102, 3.497, 18.067], [1.146, 8.474, 16.067], [2.804, 1.906, 16.269], [0.515, 4.754, 15.038], [7.619, 10.498, 14.267], [4.486, 3.354, 17.982], [7.822, 8.712, 17.994], [1.235, 1.497, 15.368], [4.668, 0.895, 16.173], [1.209, 8.469, 18.153], [6.56, 3.683, 19.799], [6.942, 6.208, 12.914], [7.797, 6.314, 14.623], [9.429, 6.315, 13.654], [8.057, 6.252, 18.428], [7.601, 7.986, 15.176], [2.944, 7.722, 18.54], [10.22, 4.441, 16.673], [10.384, 2.351, 16.225], [6.516, 4.44, 12.844], [2.446, 7.641, 11.496], [6.404, 8.903, 20.067], [1.193, 10.17, 15.551]]}, "structure_after_r2SCAN": {"cell_angstrom": [10.5, 10.5, 29.0], "elements": "Si Si Si O O O O O Si O O O O O O O O O Si O Si O O O Si O O O O O Si O Si O O Si Si O Si Si Si O O O Si O O O Si O O Si O Si Si O O O O O O O O Si O O O Si Si O Si Si Hf O O Hf Hf O Hf O O O O O O Hf O Hf O Hf Hf O O Hf Hf O O O O Hf O O Hf O O O O Hf Hf Hf O Hf O O O O O Hf O O O O O Hf O Hf Hf O Hf O O O Hf O Hf O O O O O Hf O O O Ti O O O Ti O O O O O Ti W O O O W O O O Ti Ti O Ti O O O", "tags": "10100011001001011011010010101011010110001111011001101101000110010101100012212221222112122222121212221112112111221111212111212122111122222121112111111111111111111111111111", "positions_angstrom": [[5.439, 9.47, 10.507], [5.356, 6.507, 5.781], [5.546, 1.582, 9.07], [4.18, 5.397, 5.62], [1.628, 4.806, 5.548], [1.114, 8.47, 7.715], [4.827, 2.371, 10.267], [4.761, 3.792, 12.46], [8.049, 5.33, 5.992], [6.78, 2.412, 8.445], [0.885, 1.65, 13.343], [6.089, 2.103, 5.929], [2.906, 4.525, 7.844], [3.172, 1.762, 12.209], [0.042, 10.028, 5.916], [7.487, 3.488, 11.34], [3.813, 6.342, 13.158], [6.75, 5.894, 5.187], [2.728, 5.61, 9.094], [6.4, 9.585, 11.84], [1.043, 8.726, 6.123], [5.553, 8.066, 9.683], [2.514, 9.02, 5.563], [9.442, 9.755, 8.249], [0.324, 1.893, 9.362], [4.476, 9.098, 7.467], [3.805, 9.681, 10.634], [7.927, 3.803, 6.501], [1.882, 9.978, 12.32], [8.487, 1.21, 6.698], [0.163, 4.47, 10.19], [1.126, 1.224, 10.6], [0.017, 8.71, 8.873], [10.077, 3.593, 11.501], [3.513, 2.834, 5.907], [1.728, 1.07, 12.099], [8.793, 2.547, 11.19], [0.571, 7.324, 5.462], [4.574, 1.642, 6.28], [4.758, 7.742, 8.301], [4.623, 2.286, 11.861], [9.24, 1.95, 9.743], [6.057, 0.156, 9.598], [5.836, 1.467, 12.575], [0.358, 5.767, 5.901], [0.93, 3.37, 9.301], [1.0, 9.164, 10.068], [5.62, 6.753, 7.363], [9.351, 6.058, 8.427], [1.217, 5.7, 9.812], [9.222, 4.939, 9.567], [4.083, 9.208, 5.886], [3.506, 5.355, 10.551], [0.411, 5.739, 13.642], [9.804, 0.37, 7.12], [9.608, 7.438, 9.226], [4.896, 7.964, 5.162], [0.142, 5.61, 7.522], [4.504, 1.344, 7.885], [8.38, 1.187, 12.001], [0.915, 7.15, 14.268], [0.369, 1.413, 7.825], [4.37, 0.25, 5.462], [2.839, 6.094, 11.874], [9.456, 5.36, 5.166], [8.776, 5.537, 15.7], [3.315, 7.041, 8.467], [2.309, 9.095, 11.041], [7.076, 0.392, 12.626], [8.207, 6.273, 7.313], [3.06, 4.377, 6.221], [7.349, 2.369, 6.909], [6.204, 7.086, 18.261], [9.736, 4.832, 23.369], [6.24, 7.639, 23.424], [7.864, 9.892, 19.267], [0.99, 8.79, 22.994], [9.738, 10.082, 23.37], [7.987, 3.539, 22.998], [2.711, 8.719, 19.574], [0.988, 7.32, 21.603], [0.986, 4.796, 21.411], [2.737, 4.832, 23.365], [4.48, 8.15, 17.965], [3.689, 4.654, 15.296], [2.738, 0.956, 21.895], [9.637, 8.672, 19.357], [7.99, 8.789, 22.998], [6.235, 2.389, 23.425], [6.237, 0.953, 21.9], [0.988, 3.54, 22.993], [7.986, 2.068, 21.612], [4.022, 10.171, 14.518], [2.739, 6.206, 21.895], [8.11, 4.417, 19.327], [4.496, 10.045, 21.412], [6.209, 0.571, 19.688], [2.739, 7.642, 23.42], [4.493, 4.796, 21.413], [4.488, 3.54, 22.995], [3.929, 0.277, 17.596], [2.796, 0.741, 19.777], [0.922, 9.754, 19.331], [7.989, 7.319, 21.609], [2.801, 7.31, 16.148], [9.824, 3.307, 19.627], [7.987, 4.793, 21.415], [9.524, 7.213, 17.968], [5.349, 4.065, 16.072], [2.686, 1.979, 18.098], [4.491, 7.32, 21.607], [9.736, 0.954, 21.898], [5.776, 6.224, 15.368], [2.751, 3.474, 19.519], [0.302, 5.587, 17.436], [6.119, 5.891, 19.858], [7.987, 10.044, 21.415], [7.975, 9.616, 15.857], [6.237, 4.83, 23.372], [0.987, 0.638, 17.884], [1.445, 5.389, 12.419], [2.611, 6.042, 19.408], [0.986, 10.045, 21.411], [9.794, 1.845, 18.048], [9.741, 7.642, 23.421], [4.568, 9.81, 19.34], [4.492, 8.79, 22.996], [0.986, 2.069, 21.604], [0.954, 4.584, 19.274], [5.038, 5.418, 17.659], [8.465, 0.382, 17.451], [9.845, 5.963, 19.755], [6.239, 6.204, 21.899], [4.489, 2.07, 21.606], [9.737, 6.205, 21.897], [6.238, 10.08, 23.374], [2.739, 10.082, 23.364], [8.692, 3.507, 17.403], [2.736, 2.392, 23.419], [9.739, 8.339, 16.167], [4.728, 4.262, 19.317], [5.364, 2.146, 15.265], [9.738, 2.392, 23.422], [9.662, 0.652, 19.764], [3.972, 6.382, 14.956], [6.933, 4.211, 14.433], [6.058, 10.116, 16.293], [0.988, 3.233, 17.675], [1.04, 8.266, 15.706], [2.731, 1.675, 15.905], [0.467, 4.525, 14.713], [7.608, 10.492, 14.096], [4.436, 2.99, 17.617], [7.685, 8.416, 17.605], [1.118, 1.286, 15.109], [4.594, 0.609, 15.825], [1.105, 8.208, 17.779], [6.464, 3.36, 19.387], [6.811, 6.029, 12.681], [7.752, 6.15, 14.338], [9.322, 5.98, 13.244], [7.916, 5.969, 18.042], [7.618, 7.87, 14.71], [2.793, 7.429, 18.208], [10.143, 4.187, 16.319], [10.211, 2.128, 15.889], [6.482, 4.256, 12.628], [2.482, 7.575, 11.416], [6.268, 8.58, 19.658], [1.122, 9.958, 15.187]]}, "run_times": ["melt and quench of 2 cells with the learned potential PET-MAD, 64 runs (170 atoms): 3,708 to 6,446 s each on 4 vCPUs (AMD EPYC).", "r²SCAN relaxation, 128 runs (170 atoms): 111 to 1,023 s each on 16 vCPUs (AMD EPYC, Intel Xeon).", "HSE06 single point, 4 runs (170 atoms): 633 to 946 s each on 16 vCPUs (AMD EPYC, Intel Xeon)."]}